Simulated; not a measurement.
{"formula": "RbTl2Zn2F7", "space_group": "I4/mmm", "property": "refractive index and optical absorption", "method": {"name": "r²SCAN by independent particles, moved to HSE06's gap, without excitons, local fields, phonons or spin–orbit coupling", "program": "dft", "known_error": "In our tests on 54 crystals with direct gaps over 1.2 eV, it missed the refractive index measured below the gap by 3% on average, while Abbe numbers were about a quarter too high, and absorption near the edge was often only half the measured."}, "notes": ["The onsets share the error of HSE06's gap. In our tests on ten halides of Tl or Pb, HSE06 without spin–orbit coupling missed the measured gap by 0.3 eV on average, either way.", "In our tests on five halides of Tl or Pb, HSE06's gap with the coupling was 0.4 to 1.0 eV narrower than the measured one.", "Coordinates of k are in the reciprocal axes of the conventional cell.", "The remaining notes are on the crystal's structure and ground state.", "Without spin–orbit coupling, the gap in r²SCAN of a halide of Tl or Pb is typically about 10% too narrow.", "With spin–orbit coupling a gap in r²SCAN is usually too narrow, so it needn't be nearer the real one than the gap without."], "caution": "Some of these results are doubtful; see the notes after them.", "values": {"refractive_index_at_long_wavelengths": 1.74, "electronic_permittivity": 3.04, "refractive_index_at_589_nm": 1.77, "refractive_index_at_589_nm_by_polarisation": {"across c": 1.78, "along c": 1.77}, "birefringence_at_long_wavelengths": 0.009, "birefringence_at_589_nm": 0.011, "abbe_number": 33, "onset_of_direct_absorption_at_1_per_μm_eV": 5.17, "onset_above_band_gap_eV": 0.01, "onset_of_direct_absorption_at_10_per_μm_eV": 5.19, "direct_absorption_at_589_nm_per_μm": 0, "efficiency_of_an_ideal_solar_cell_0.5_μm_thick_by_direct_absorption_percent": 0.0}, "structure": {"cell": {"a": 4.105, "c": 22.164}, "sites": [["Rb", "2a", 0, 0, 0], ["Tl", "4e", 0, 0, 0.1857], ["Zn", "4e", 0, 0, 0.4071], ["F", "2b", 0, 0, 0.5], ["F", "4e", 0, 0, 0.3174], ["F", "8g", 0, 0.5, 0.0926]], "relaxed_in": "r²SCAN", "starting_structure": "a calculated one, made by putting other elements into a structure from the Materials Project or the Crystallography Open Database and relaxing it with the learned potential PET-OMat"}, "ground_state": {"method": "r²SCAN", "program": "dft", "energy_above_hull_meV_per_atom": 0, "magnetic_order": "none"}, "notes_on_the_results": {"notes": ["Every transition is moved up by 0.74 eV, which makes the least direct gap 5.17 eV, as in HSE06. That is also its band gap.", "The transition across r²SCAN's least direct gap, at a point near k = (0.46, 0, 0.27), is allowed: its Kane energy 2|p|²/m is 2.16 eV, as a mean over polarisations (3.2 across c and 0.04 along c). Another strong transition lies only 0.11 eV higher, and isn't counted.", "Up to 12 eV, the mean ε₂, smoothed by 0.1 eV, has peaks of 3.4 at 6.6 eV, 3.1 at 8.0 eV and 3.4 at 9.0 eV.", "Spin–orbit coupling, which is left out, narrows the least direct gap by 0.22 eV, and may move the onsets by as much."]}, "run_times": {"this_property": ["HSE06 single point with band energies (12 atoms, 25 k-points, bands at 6 k-points): 9 s on 16 vCPUs (Intel Xeon).", "r²SCAN single point with independent-particle optics (12 atoms, 100 k-points, 50-point k-mesh for the optics, 94 bands, k·p interpolation between the k-points): 38 s on 4 vCPUs (Intel Xeon).", "r²SCAN single point with independent-particle optics (12 atoms, 100 k-points, 1 k-point for the optics, 23 empty bands): 15 s on 4 vCPUs (Intel Xeon).", "Together these used 5.9 vCPU-minutes."]}}